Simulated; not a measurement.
{"formula": "LaMgAu4In2", "space_group": "R-3m", "property": "electric field gradients and quadrupole couplings", "method": {"name": "r²SCAN", "program": "dft", "known_error": "These runs use's own PAW data, which differ from the ground state's."}, "notes": ["The gradients are for atoms at rest. Vzz is the tensor's principal value of largest size. A coupling is the size of eQVzz/h, for the isotope's tabulated quadrupole moment Q (Stone, IAEA, INDC(NDS)-0833, 2021). A site's number counts its element's sites in the structure's order.", "Spin–orbit coupling is left out, which can move the gradients at and beside Au and In. In our tests it moved some heavy elements' by next to nothing, and Bi's in Bi₂Se₃ by over half."], "caution": "Some of these results are doubtful; see the notes after them.", "structure": {"cell": {"a": 4.674, "c": 27.23}, "sites": [["La", "3a", 0, 0, 0], ["Mg", "3b", 0, 0, 0.5], ["Au", "6c", 0, 0, 0.1365], ["Au", "6c", 0, 0, 0.3947], ["In", "6c", 0, 0, 0.2431]], "relaxed_in": "r²SCAN", "starting_structure": "a calculated one from the Alexandria database"}, "values": {"sites": {"La": {"Vzz_1e21_V_per_m2": 1.3, "asymmetry": 0.0, "isotope": "139La", "quadrupole_coupling_size_MHz": 6.47, "highest_NQR_line_MHz": 1.39}, "Mg": {"Vzz_1e21_V_per_m2": 0.98, "asymmetry": 0.0, "isotope": "25Mg", "quadrupole_coupling_size_MHz": 4.69, "highest_NQR_line_MHz": 1.41}, "Au1": {"Vzz_1e21_V_per_m2": -1.69, "asymmetry": 0.0, "Vzz_axis": "along c (towards a neighbouring In)", "isotope": "197Au", "quadrupole_coupling_size_MHz": 22.3, "highest_NQR_line_MHz": 11.2}, "Au2": {"Vzz_1e21_V_per_m2": 12.5, "asymmetry": 0.0, "Vzz_axis": "along c (towards a neighbouring Mg)", "isotope": "197Au", "quadrupole_coupling_size_MHz": 165, "highest_NQR_line_MHz": 82.6}, "In": {"Vzz_1e21_V_per_m2": 1.92, "asymmetry": 0.0, "isotope": "115In", "quadrupole_coupling_size_MHz": 35.8, "highest_NQR_line_MHz": 5.97}}}, "ground_state": {"method": "r²SCAN", "program": "dft", "energy_above_hull_meV_per_atom": 23, "magnetic_order": "none"}, "notes_on_the_results": {"notes": ["At Au1, a coarser mesh of k-points changes the gradient by 8%.", "By Löwdin's projections in the DFT code, Au1's d orbitals hold 9.74 electrons, and dxy + dx²−y² − (dxz + dyz)/2 − dz² is +0.01, with z along the axis of Vzz; Au2's d orbitals hold 9.65 electrons, and dxy + dx²−y² − (dxz + dyz)/2 − dz² is −0.04, with z along the axis of Vzz. These counts move charge from anions to cations, so they compare only between sites with like neighbours, and to about 0.03 electron. A positive imbalance makes Vzz more positive, but uneven p orbitals, which aren't counted, often outweigh it.", "The gradient at Au1 and Au2 is less sure than the known error says. Those of linear gold(I) were 11 to 38% too small, and those of square-planar gold(III) up to 1.9 mm/s off, most of all where the measured one is near zero.", "At La, Mg and In, a coarser mesh of k-points may change the gradient by up to a quarter, or by 0.04 × 10²¹ V/m² where it is small."]}, "run_times": {"this_property": ["r²SCAN single point with electric field gradients (8 atoms, 2,700 k-points): 85 s on 4 vCPUs (Intel Xeon).", "r²SCAN single point with electric field gradients on a coarser k-mesh as a check (8 atoms, 1,323 k-points): 33 s on 4 vCPUs (Intel Xeon).", "r²SCAN single point (8 atoms, 578 k-points): 30 s on 4 vCPUs (AMD EPYC).", "Together these used 9.9 vCPU-minutes."]}}